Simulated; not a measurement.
{"formula": "Y2HfCo9", "space_group": "R-3m", "property": "magnetic ground state among collinear orders", "method": {"name": "r²SCAN", "program": "dft", "known_error": "On metals of V to Ni other than oxides and halides in our tests, it told rightly whether a magnet has a net moment or is an antiferromagnet in 82 of 96, made strong magnets' net moments 14% too large on average, and gave moments to 13 of 22 that have no magnetic order. Its competing phases and elements may have used any of our builds. Put on one zero, their energies agreed within 0.13 meV per atom in nine of ten, but about one magnetic run in fifty ended in another state."}, "notes": ["The moments are spins alone, and a site's is that within a sphere whose radius is about 0.4 of its atom's shortest bond.", "A label such as Co1 counts that element's sites, in the structure's order.", "The values with spin–orbit coupling rest on a further run, with no atom moved and the spins started along c. All the others leave it out.", "Moments that are too large can reverse the polarisation's sign, as they do in iron.", "r²SCAN puts the magnetic metals Cr, Fe and Co too low in energy beside many of their compounds, so one that has been made can seem unstable, most of all where that element is among its competing phases.", "In our tests r²SCAN made most magnetic metals' net moments too large, a few by over half. A weak moment can be several times too large, and even a large one may not be real."], "caution": "Some of these results are doubtful; see the notes after them.", "values": {"magnetic_order": "ferromagnetic", "kind_of_order_is_decided_in_this_method": true, "net_moment_μB_per_formula_unit": 11.8, "magnetisation_T": 0.81, "site_moments_μB": {"Y": -0.28, "Hf": -0.39, "Co1": 1.52, "Co2": 1.71, "Co3": 1.67}, "spin_polarisation_at_fermi_level_percent": -62, "with_spin_orbit": {"sizes_of_spin_moments_μB": {"Y": 0.28, "Hf": 0.39, "Co": {"from": 1.5, "to": 1.69}}, "net_spin_moment_μB_per_formula_unit": 11.63}, "without_it_on_the_same_k_points": {"sizes_of_spin_moments_μB": {"Y": 0.29, "Hf": 0.39, "Co": {"from": 1.5, "to": 1.69}}, "net_spin_moment_μB_per_formula_unit": 11.62}, "list_of_orders": [{"order": "parallel spins", "energy_meV_per_magnetic_atom": 0}, {"order": "spins opposed in none of the Co2–Co3 pairs at 2.35 Å, all at 2.46 Å and none of the Co1–Co3 pairs at 2.53 Å", "energy_meV_per_magnetic_atom": 49}, {"order": "spins opposed in half of the Co2–Co3 pairs at 2.35 Å, half at 2.46 Å and half of the Co1–Co3 pairs at 2.53 Å", "energy_meV_per_magnetic_atom": 78}, {"order": "spins opposed in all of the Co2–Co3 pairs at 2.35 Å, none at 2.46 Å and all of the Co1–Co3 pairs at 2.53 Å", "energy_meV_per_magnetic_atom": 150}]}, "structure": {"cell": {"a": 4.899, "c": 24.362}, "sites": [["Y", "6c", 0, 0, 0.1407], ["Hf", "3a", 0, 0, 0], ["Co", "3b", 0, 0, 0.5], ["Co", "6c", 0, 0, 0.3294], ["Co", "18h", 0.1711, 0.8289, 0.2537]], "relaxed_in": "r²SCAN", "starting_structure": "a calculated one from the Alexandria database"}, "ground_state": {"method": "r²SCAN", "program": "dft", "energy_above_hull_meV_per_atom": 99}, "notes_on_the_results": {"notes": ["By their coarse meshes of k-points, the list's energies can be several meV off.", "The polarisation is averaged over about 0.1 eV, and is negative since it favours the minority spin.", "The opposed moments on Y and Hf are too small to count in the order's name, and over 0.5 μB they would make it ferrimagnetic.", "This is the lowest state found from 14 collinear starts. The list's distances and energies, per Co, are from rougher runs with fewer k-points, on the structure relaxed from parallel spins. With the two compared states relaxed and with the full k-points, the best other state (spins opposed in half of the Co2–Co3 pairs at 2.35 Å, half at 2.46 Å and half of Co1–Co3 at 2.53 Å) lies 42 meV per Co higher. The list leaves out further states, from +84 up.", "The best other state, which lay at +78 meV per Co in the rougher runs, has relaxed into a structure that differs from the ground state's by a strain of up to 3.3% and shifts of up to 0.17 Å. A start with parallel spins that is relaxed from there reaches no clearly lower form."]}}